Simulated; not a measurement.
{"formula": "C8H10F3N3O4", "space_group": "P1", "property": "Bader charges", "method": {"name": "r²SCAN+rVV10, with Bader's analysis of the density", "program": "our DFT code", "known_error": "In our tests on over 100 crystals, our DFT code's and VASP's mean charges of an element differed by 0.01 e in the median, and by about 0.3 e at most, in perchlorates, where our DFT code's match a calculation with all the electrons."}, "notes": ["Sites are numbered by element in the order of the structure's list, and are given only where an element's atoms differ by 0.05 e or more.", "A Bader charge is not an oxidation state: in a salt it's usually smaller, and in an alloy it also counts how the atoms share the space.", "Our own script averages the atoms' charges, and gives any maximum of the density on a bond between two like atoms of a non-metal or metalloid to those atoms.", "The remaining notes are on the crystal's structure and ground state.", "In a crystal of molecules, the gap in r²SCAN+rVV10 was typically 35 to 45% narrower than by G₀W₀ in our tests."], "caution": "The crystal's structure or ground state is in some doubt; see the notes after the results.", "structure": {"cell": {"a": 4.995, "b": 8.628, "c": 12.435, "alpha": 96.27, "beta": 102.27, "gamma": 101.14}, "sites": [["C", "1a", 0, 0, 0], ["C", "1a", 0.0533, 0.0788, 0.3474], ["C", "1a", 0.0097, 0.8122, 0.1085], ["C", "1a", 0.1041, 0.1471, 0.9558], ["C", "1a", 0.2358, 0.2936, 0.0464], ["C", "1a", 0.3667, 0.4331, 0.9951], ["C", "1a", 0.5241, 0.9465, 0.6792], ["C", "1a", 0.6001, 0.4511, 0.6744], ["C", "1a", 0.7432, 0.0493, 0.6281], ["C", "1a", 0.7609, 0.4728, 0.4901], ["C", "1a", 0.7688, 0.5158, 0.6099], ["C", "1a", 0.7565, 0.0289, 0.267], ["C", "1a", 0.7886, 0.6146, 0.4263], ["C", "1a", 0.741, 0.899, 0.9741], ["C", "1a", 0.8116, 0.5579, 0.3071], ["C", "1a", 0.9417, 0.6371, 0.7837], ["H", "1a", 0.0778, 0.7128, 0.8571], ["H", "1a", 0.1514, 0.7053, 0.6602], ["H", "1a", 0.1104, 0.433, 0.1691], ["H", "1a", 0.0839, 0.7415, 0.17], ["H", "1a", 0.2626, 0.1294, 0.9097], ["H", "1a", 0.3688, 0.9964, 0.125], ["H", "1a", 0.403, 0.2685, 0.1097], ["H", "1a", 0.3565, 0.6147, 0.3778], ["H", "1a", 0.4169, 0.3541, 0.6533], ["H", "1a", 0.5278, 0.7328, 0.5012], ["H", "1a", 0.5663, 0.3849, 0.4502], ["H", "1a", 0.5762, 0.7878, 0.3793], ["H", "1a", 0.5554, 0.9016, 0.9123], ["H", "1a", 0.5829, 0.6925, 0.0393], ["H", "1a", 0.6479, 0.4949, 0.8534], ["H", "1a", 0.9335, 0.4151, 0.482], ["H", "1a", 0.8689, 0.3745, 0.0479], ["H", "1a", 0.979, 0.7046, 0.4681], ["H", "1a", 0.9283, 0.2468, 0.1379], ["H", "1a", 0.9268, 0.1706, 0.8964], ["O", "1a", 0.045, 0.5238, 0.302], ["O", "1a", 0.2662, 0.5547, 0.9947], ["O", "1a", 0.4232, 0.8069, 0.6249], ["O", "1a", 0.4673, 1.0106, 0.7621], ["O", "1a", 0.5727, 0.412, 0.9552], ["O", "1a", 0.5915, 0.9154, 0.2869], ["O", "1a", 0.6079, 0.5481, 0.228], ["O", "1a", 0.7086, 0.1081, 0.189], ["N", "1a", 0.0253, 0.3399, 0.1032], ["N", "1a", 0.1628, 0.942, 0.0836], ["N", "1a", 0.5479, 0.6916, 0.4225], ["N", "1a", 0.7127, 0.5281, 0.7819], ["N", "1a", 0.7532, 0.7847, 0.0424], ["N", "1a", 0.9803, 0.6325, 0.6809], ["F", "1a", 0.1368, 0.9504, 0.3821], ["F", "1a", 0.2477, 0.1556, 0.3002], ["F", "1a", 0.6074, 0.1135, 0.5443], ["F", "1a", 0.92, 0.1703, 0.7011], ["F", "1a", 0.901, 0.9609, 0.5846], ["F", "1a", 1.0531, 0.1788, 0.4386]], "relaxed_in": "r²SCAN+rVV10", "starting_structure": "a measured one from the Crystallography Open Database"}, "values": {"mean_charges_e": {"C": 0.97, "H": 0.33, "O": -1.27, "N": -1.31, "F": -0.68}, "charges_of_unlike_sites_e": {"C1": 0.4, "C2": 1.85, "C3": 1.12, "C4": 0.03, "C5": 0.32, "C6": 1.77, "C7": 1.86, "C8": 0.43, "C9": 1.84, "C10": 0.04, "C11": 0.42, "C12": 1.85, "C13": 0.31, "C14": 0.4, "C15": 1.78, "C16": 1.13, "H1": 0.17, "H2": 0.57, "H3": 0.52, "H4": 0.21, "H5": 0.1, "H6": 0.55, "H7": 0.09, "H8": 0.54, "H9": 0.13, "H10": 0.5, "H11": 0.06, "H12": 0.53, "H13": 0.16, "H14": 0.56, "H15": 0.58, "H16": 0.08, "H17": 0.51, "H18": 0.06, "H19": 0.51, "H20": 0.09, "N1": -1.18, "N2": -1.36, "N3": -1.21, "N4": -1.37, "N5": -1.36, "N6": -1.37}, "mean_basin_volumes_Å3": {"C": 7.0, "H": 4.1, "O": 17.2, "N": 13.6, "F": 14.6}}, "ground_state": {"method": "r²SCAN+rVV10", "program": "our DFT code", "energy_above_hull_meV_per_atom": 197, "magnetic_order": "none"}, "notes_on_the_results": {"notes": ["The remaining notes are on the crystal's structure and ground state.", "The crystal's relaxation moved far from the starting structure.", "Its volume ends 6% smaller than in the measured structure from which it began. The calculation leaves out thermal and zero-point expansion."]}, "run_times": {"this_property": ["Our DFT code, r²SCAN+rVV10 single point with Bader charges (56 atoms, 96 k-points): 44 s on 16 vCPUs (AMD EPYC)."]}}